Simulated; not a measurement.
{"formula": "TiB2", "space_group": "P6/mmm", "property": "the elastic constants, and the bulk, shear and Young's moduli", "method": {"name": "small strains, starting from the crystal as relaxed in RPBE", "program": "our DFT code", "run_in": "RPBE", "as_run": ["Our DFT code strained the relaxed crystal, in RPBE."], "in_general": "The cell is strained slightly along each independent direction, its atoms are relaxed, and the elastic constants are read from the stresses, in the ground state's own method and magnetic order. The moduli are Hill's means for a dense polycrystal at 0 K. They say how a perfect crystal gives at first, and nothing of when it yields or breaks. Our DFT code, VASP or ABINIT gives the forces and stresses, and our own scripts fit the constants to them. Outside our DFT code they also relax the atoms, and they correct VASP's stress for its cutoff."}, "notes": ["Our DFT code strained the relaxed crystal, in RPBE."], "values": {"bulk_modulus_in_GPa": 242, "shear_modulus_in_GPa": 246, "Young's_modulus_in_GPa": 551}, "structure": {"cell": {"a": 3.049, "c": 3.247}, "sites": [["Ti", "1a", 0, 0, 0], ["B", "2d", "1/3", "2/3", 0.5]], "relaxed_in": "RPBE", "starting_structure": "a measured one from the Crystallography Open Database"}, "notes_on_the_results": {"notes": ["Elastic constants in GPa (atoms relaxed under strains of about 2%, x along a and y in the plane of a and b): C₁₁ = 626, C₁₂ = 65.2, C₁₃ = 98.2, C₃₃ = 429, C₄₄ = 245.", "A polycrystal, by Hill's mean: bulk modulus 242 GPa, shear modulus 246 GPa, Young's modulus 551 GPa, Poisson's ratio 0.12."]}, "run_times": {"this_calculation": ["Our DFT code, RPBE relaxation in a fixed cell for the elastic constants, 2 runs (3 atoms, 13,248 k-points, 1 step): 3 to 5 s each on 4 vCPUs.", "Our DFT code, RPBE relaxation in a fixed cell for the elastic constants, 2 runs (3 atoms, 13,248 k-points, 3 steps): 11 to 23 s each on 16 vCPUs (AMD EPYC).", "Together these used 9.6 vCPU-minutes."]}}